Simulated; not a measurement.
{"formula": "SrNiPdO4", "space_group": "Imma", "property": "lattice thermal conductivity", "of": {"temperature_K": 300}, "method": {"name": "harmonic phonons by finite displacements in r²SCAN+U", "program": "Our DFT code for the forces and phonopy 4.13 for the interpolation, with our own scripts for the force constants and sums", "known_error": "In our tests of r²SCAN, 11 of 136 crystals with a measured structure had an imaginary mode, and in 7 crystals whose lowest mode was at 20i to 73i cm⁻¹, VASP's lay within 9 cm⁻¹ of it."}, "notes": ["Wavevectors q are in the reciprocal axes of the conventional cell.", "The remaining notes are on the crystal's structure and ground state.", "In our tests on oxides of divalent Mn or Ni, the gap in r²SCAN with a U was mostly too narrow, by up to 1.8 eV.", "r²SCAN+U can choose the wrong magnetic order, or give one to a crystal that really has none."], "caution": "The crystal's structure or ground state is in some doubt; see the notes after the results.", "structure": {"cell": {"a": 6.095, "b": 6.147, "c": 9.713}, "sites": [["Sr", "4e", 0, 0.25, 0.6364], ["Ni", "4c", 0.25, 0.25, 0.25], ["Pd", "4a", 0, 0, 0], ["O", "8h", 0, 0.0273, 0.208], ["O", "8i", 0.213, 0.25, 0.0241]], "relaxed_in": "r²SCAN+U (U = 2.4 eV on Ni)", "starting_structure": "a calculated one from the Alexandria database"}, "values": {"conductivity_W_per_m_K": null}, "ground_state": {"method": "r²SCAN+U", "program": "our DFT code", "energy_above_hull_meV_per_atom": 102, "magnetic_order": "ferromagnetic", "kind_of_order_is_decided_in_this_method": false}, "notes_on_the_results": {"notes": ["No conductivity was calculated, since the Boltzmann equation needs every phonon to be real.", "There are imaginary modes at 1 of the 5 wavevectors that were calculated. The lowest calculated mode is 86i cm⁻¹ at the zone-boundary point q = (0, 0, 1). It has 40% of its kinetic energy on O, 37% on Sr and 23% on Ni, and moves the atoms mostly along a. O moves furthest. So the crystal would distort at 0 K, unless zero-point motion prevents it. Heat can make such a structure stable, which harmonic phonons can't show.", "The remaining notes are on the crystal's structure and ground state.", "The magnetic order is undecided, since the lowest states are too close to rank with confidence.", "The gap depends on the order: in r²SCAN+U and on the same k-points, another state, with opposed spins and no net moment, has a gap that is 0.13 eV wider."]}, "run_times": {"this_property": ["Our DFT code, r²SCAN+U single point, 65 runs (spin-polarised): from 20 s (14 atoms, 384 k-points) to 3.0 min (28 atoms, 192 k-points) on 16 vCPUs (AMD EPYC), summing to 2.0 h.", "Our DFT code, PBEsol+U single point, 3 runs (14 atoms, spin-polarised): from 9 s (48 k-points) to 24 s (6×6×6 k-mesh) on 4 vCPUs (AMD EPYC), summing to 50 s.", "Our DFT code, PBEsol+U relaxation (14 atoms, 5×5×5 k-mesh, spin-polarised, 6 steps): 15 s on 16 vCPUs (AMD EPYC).", "Our DFT code, PBEsol+U single point with band energies (14 atoms, 200 k-points, bands at 115 k-points, spin-polarised): 19 s on 16 vCPUs (AMD EPYC).", "Our DFT code, PBEsol+U single point with band energies, 2 runs (14 atoms, 200 k-points, spin-polarised): 22 s (bands at 16 k-points) and 25 s (bands at 11 k-points) on 4 vCPUs (AMD EPYC).", "Our DFT code, PBEsol+U DFPT permittivity and Born charges with their ground state (14 atoms, 5×5×5 k-mesh, further k-points of its own for the field's response, spin-polarised): 53 s on 16 vCPUs (AMD EPYC).", "phonopy, phonon spectrum and thermal properties from given force constants (14 atoms): 5 s on 4 vCPUs (AMD EPYC).", "phonopy, phonon density of states from given force constants (14 atoms): 3 s on 4 vCPUs (AMD EPYC).", "Together these used 33 vCPU-hours."]}}